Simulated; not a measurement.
{"material": "amorphous Hf₃₇Ta₂₇Te₃₆ oxide", "family": "optical oxide films and glasses", "design": {"base": "Ta", "second": "Hf", "second_percent": 37, "third": "Te", "third_percent": 36, "fourth": null, "fourth_percent": 0}, "nominal_atomic_percent": {"Hf": 11.8, "O": 68.1, "Ta": 8.61, "Te": 11.48}, "method": "One cell of this glass, which learned potentials quenched from the melt and DFT then relaxed. One cell's values scatter about the glass's. Springs kept the hot anions from pairing. So fast a quench leaves more disorder than a real glass has, and the composition may really crystallise or unmix. VASP then calculated the cells in r²SCAN+rVV10 at one k-point, without spin. A cell counts as relaxed if no force is over 0.15 eV/Å. A learned potential proposes how the ions follow a strain or a field, and directions in which it slides are pinned. That can leave one cell's modulus a fifth too high. The moduli are Voigt's averages, an upper bound. Neighbours are counted within 1.32 times the cation's usual distance to its three nearest anions, and their means are over the cations. The mean bond length averages each kind of bond's median. The formation energy is from the elements' crystals and molecules, whose runs had their own cutoff and k-meshes, with no correction. The electrons' responses are plain r²SCAN's. The spectrum is of independent electrons on a finer mesh, with the empty bands raised by HSE06's shift. Tauc's line is fitted where α is 30,000 to 200,000 per cm, and no gap is given where it ends well below the cells' lowest transitions. The index is at 633 nm, from ε∞ in a finite field, with that spectrum's dispersion.", "check_against_measurements": {"summary": "Against measurements on dense films and bulk glasses of oxides and oxynitrides, this method's mean error, and its root-mean-square error in a change, were: density 1% low and 5% (45 cases); Young's modulus 18% low and 21% (29 cases); index 1% high and 3% (34 cases); dielectric constant κ 3% low and 37% (76 cases); Tauc gap 13% low and 23% (31 cases, and 1 with no value). Over amorphous materials of all sorts, they were 1% high and 2% for 50 bond lengths, and 1% high and 13% for 53 coordination numbers. No formation energy or thermal conductivity was compared.", "properties": {"density": {"bar": "met", "least_change_taken_as_resolved": "12%"}, "Young's modulus": {"bar": "missed, with an error in a change of 21% (23% among films), against a bar of 11% and 64% for predicting no change", "least_change_taken_as_resolved": "26%"}, "refractive index": {"bar": "missed, with an error in a change of 4.1% among films, against a bar of 3.5% and 19% for predicting no change", "least_change_taken_as_resolved": "7%"}, "dielectric constant κ": {"bar": "missed, with an error in a change of 37% (45% among films), against a bar of 15% and 90% for predicting no change", "least_change_taken_as_resolved": "57%"}, "Tauc gap": {"bar": "missed, with an error in a change of 23%, against a bar of 9% and 39% for predicting no change", "least_change_taken_as_resolved": "26%"}, "mean bond length": {"bar": "missed, with an error in a change of 2.7% among films, against a bar of 2% and 22% for predicting no change", "least_change_taken_as_resolved": "4%"}, "mean coordination number": {"bar": "missed, with an error in a change of 13% (15% among films), against a bar of 10% and 69% for predicting no change", "least_change_taken_as_resolved": "17%"}}}, "atoms_in_the_cell": {"Hf": 12, "O": 68, "Ta": 8, "Te": 12}, "density_g_per_cm3": 7.057, "youngs_modulus_gpa": 74.214, "mean_coordination": 5.375, "mean_bond_length_angstrom": 2.027, "formation_energy_ev_per_atom": -2.578, "static_dielectric_constant": 18.383, "refractive_index": 2.065, "tauc_gap_ev": 3.891, "bulk_modulus_gpa": 48.916, "shear_modulus_gpa": 29.754, "electronic_dielectric_constant": 4.083, "hse06_gap_between_levels_at_gamma_ev": 3.777, "failures": [], "structure_from_the_learned_potential": {"cubic_cell_side_angstrom": 11.323, "positions_angstrom": {"Hf": [[10.419, 0.351, 0.119], [4.576, 6.74, 9.755], [3.973, 10.266, 9.293], [3.68, 8.123, 6.943], [10.05, 1.298, 3.259], [5.575, 1.61, 10.013], [7.868, 9.993, 2.581], [8.483, 4.443, 4.797], [1.597, 5.336, 9.249], [7.814, 10.623, 5.959], [2.463, 2.309, 11.093], [6.034, 7.576, 4.078]], "O": [[10.994, 7.337, 4.478], [3.03, 6.578, 8.398], [2.572, 9.536, 10.511], [9.71, 4.674, 3.06], [9.58, 8.748, 3.144], [1.74, 7.785, 6.31], [0.49, 2.981, 3.309], [1.136, 0.736, 11.129], [9.489, 7.158, 1.226], [5.844, 10.807, 10.152], [2.198, 3.537, 9.544], [3.425, 3.356, 3.802], [2.962, 9.811, 7.695], [6.807, 4.03, 1.475], [10.801, 5.055, 9.34], [7.547, 1.164, 9.2], [0.644, 6.571, 10.841], [0.578, 0.438, 2.638], [1.348, 4.013, 0.769], [7.432, 8.293, 9.71], [6.804, 1.615, 0.358], [5.806, 3.151, 8.681], [3.048, 5.991, 10.944], [3.75, 7.286, 4.777], [8.182, 6.382, 3.959], [9.204, 0.556, 6.875], [10.228, 4.891, 5.718], [4.848, 0.442, 8.055], [4.184, 5.076, 6.138], [0.892, 5.047, 7.351], [2.796, 1.797, 1.747], [5.441, 5.655, 3.714], [5.162, 7.951, 0.004], [5.835, 7.569, 6.168], [6.801, 3.683, 5.75], [3.057, 5.878, 2.475], [4.693, 8.73, 2.887], [4.015, 9.676, 5.398], [8.464, 5.875, 8.894], [0.279, 5.959, 2.169], [0.016, 0.826, 5.055], [8.064, 5.721, 6.499], [7.007, 8.062, 2.328], [9.444, 2.535, 5.004], [0.044, 9.845, 0.464], [7.569, 9.57, 0.49], [4.358, 2.583, 6.496], [1.764, 5.425, 4.733], [1.985, 8.236, 1.536], [4.856, 8.451, 8.664], [9.15, 3.285, 7.801], [3.657, 0.874, 10.262], [10.199, 1.832, 9.942], [9.862, 4.746, 0.308], [9.133, 10.991, 4.228], [9.287, 11.321, 1.765], [8.143, 2.309, 3.02], [5.801, 5.364, 10.652], [10.538, 6.988, 7.282], [5.817, 5.867, 8.154], [10.351, 2.248, 1.301], [9.35, 10.638, 10.112], [6.228, 0.568, 5.704], [4.502, 3.026, 11.276], [6.517, 0.081, 2.639], [9.372, 9.135, 6.058], [7.11, 9.363, 4.489], [7.38, 10.011, 7.79]], "Ta": [[5.509, 4.011, 7.011], [9.821, 5.321, 7.631], [9.816, 6.697, 2.997], [11.02, 3.961, 1.667], [7.602, 10.206, 9.652], [3.645, 5.115, 4.259], [0.672, 6.34, 5.932], [1.895, 6.441, 1.169]], "Te": [[1.947, 1.707, 3.402], [3.159, 8.886, 3.903], [10.019, 6.389, 10.672], [8.612, 2.718, 9.578], [6.468, 1.958, 2.223], [7.201, 7.115, 7.576], [7.019, 7.731, 0.371], [10.522, 9.472, 4.667], [10.491, 1.822, 6.458], [4.441, 0.699, 6.242], [5.13, 4.604, 0.916], [1.828, 10.262, 0.757]]}}, "structure_relaxed_by_dft": {"cubic_cell_side_angstrom": 11.347, "positions_angstrom": {"Hf": [[10.457, 0.37, 0.149], [4.587, 6.75, 9.771], [3.995, 10.282, 9.311], [3.677, 8.132, 6.954], [10.037, 1.313, 3.261], [5.589, 1.609, 10.042], [7.889, 10.015, 2.586], [8.51, 4.446, 4.792], [1.599, 5.356, 9.286], [7.86, 10.64, 5.974], [2.468, 2.305, 11.092], [6.125, 7.553, 4.085]], "O": [[10.992, 7.352, 4.505], [3.042, 6.585, 8.413], [2.569, 9.572, 10.523], [9.725, 4.702, 3.069], [9.61, 8.776, 3.151], [1.732, 7.812, 6.319], [0.482, 3.012, 3.297], [1.157, 0.728, 11.132], [9.487, 7.192, 1.224], [5.853, 10.824, 10.17], [2.198, 3.55, 9.555], [3.375, 3.37, 3.8], [2.999, 9.841, 7.691], [6.795, 4.012, 1.459], [10.828, 5.067, 9.373], [7.572, 1.171, 9.251], [0.629, 6.587, 10.861], [0.538, 0.495, 2.586], [1.34, 4.054, 0.756], [7.452, 8.331, 9.756], [6.791, 1.59, 0.393], [5.828, 3.144, 8.698], [3.043, 6.008, 10.956], [3.746, 7.275, 4.819], [8.18, 6.393, 3.97], [9.235, 0.574, 6.861], [10.251, 4.902, 5.741], [4.874, 0.446, 8.087], [4.196, 5.054, 6.149], [0.901, 5.076, 7.378], [2.767, 1.844, 1.725], [5.434, 5.658, 3.693], [5.177, 7.977, 11.333], [5.876, 7.518, 6.165], [6.828, 3.707, 5.756], [3.034, 5.906, 2.498], [4.732, 8.68, 2.906], [4.064, 9.649, 5.397], [8.479, 5.859, 8.925], [0.252, 5.989, 2.165], [11.338, 0.846, 5.026], [8.091, 5.727, 6.522], [7.044, 8.084, 2.324], [9.475, 2.56, 5.031], [0.05, 9.877, 0.473], [7.554, 9.612, 0.505], [4.391, 2.559, 6.491], [1.757, 5.442, 4.757], [1.979, 8.259, 1.495], [4.864, 8.452, 8.669], [9.196, 3.279, 7.841], [3.67, 0.875, 10.269], [10.207, 1.843, 9.995], [9.862, 4.781, 0.309], [9.156, 11.003, 4.226], [9.294, 0.011, 1.771], [8.145, 2.33, 3.038], [5.8, 5.379, 10.691], [10.557, 7.001, 7.322], [5.829, 5.869, 8.17], [10.339, 2.276, 1.299], [9.365, 10.672, 10.187], [6.255, 0.542, 5.753], [4.509, 3.033, 11.283], [6.551, 0.094, 2.684], [9.414, 9.157, 6.07], [7.151, 9.363, 4.508], [7.428, 10.05, 7.814]], "Ta": [[5.529, 4.005, 7.023], [9.845, 5.326, 7.656], [9.834, 6.727, 2.99], [11.036, 3.982, 1.67], [7.631, 10.254, 9.679], [3.642, 5.129, 4.274], [0.662, 6.354, 5.953], [1.893, 6.45, 1.16]], "Te": [[1.923, 1.719, 3.374], [3.21, 8.865, 3.916], [10.034, 6.404, 10.685], [8.636, 2.73, 9.605], [6.473, 1.953, 2.245], [7.213, 7.099, 7.582], [7.029, 7.772, 0.359], [10.553, 9.491, 4.675], [10.531, 1.821, 6.448], [4.475, 0.684, 6.278], [5.134, 4.6, 0.907], [1.834, 10.27, 0.749]]}}, "run_times": ["melt and quench on the learned potential PET-MAD-S 1.6 (with VASP's single points, to correct its pressure), 6 runs (97 to 104 atoms): 5,208 to 9,375 s each on 4 vCPUs (AMD EPYC, Intel Xeon).", "r²SCAN+rVV10 relaxation in VASP, 6 runs (97 to 104 atoms): 426 to 816 s each on 16 vCPUs (AMD EPYC, Intel Xeon).", "r²SCAN response to a field in VASP, 4 runs (97 to 104 atoms): 1,482 to 3,579 s each on 16 vCPUs (AMD EPYC).", "r²SCAN+rVV10 force constants in VASP, 4 runs (97 to 104 atoms): 667 to 801 s each on 16 vCPUs (AMD EPYC, Intel Xeon).", "r²SCAN+rVV10 elastic constants in VASP, 6 runs (97 to 104 atoms): 988 to 1,881 s each on 16 vCPUs (AMD EPYC, Intel Xeon).", "HSE06 levels in VASP, 4 runs (97 to 104 atoms): 275 to 373 s each on 16 vCPUs (AMD EPYC).", "r²SCAN optical spectrum in VASP, 4 runs (97 to 104 atoms): 680 to 1,440 s each on 16 vCPUs (AMD EPYC, Intel Xeon)."]}